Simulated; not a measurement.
{"formula": "LaRu2AlC", "space_group": "Cmcm", "property": "relaxed structure and formation energy", "method": {"name": "r²SCAN", "program": "dft", "known_error": "On alloys and other crystals with few anions or none in our tests, it missed measured formation enthalpies by 0.05 eV per atom and volumes by 1.5% on average. Its competing phases and elements may have used any of our builds. Put on one zero, their energies agreed within 0.13 meV per atom in nine of ten, but about one magnetic run in fifty ended in another state."}, "notes": ["A learned potential took the relaxation's first steps, and DFT finished it. No distortion of lower symmetry was looked for, except any that an order of spins or orbitals brings, so the crystal may be unstable against one.", "The hull is built from a list of measured and predicted phases of these elements, in the same method. Most of those were relaxed by a learned potential and then loosely by DFT, which in a few left the potential's cell as it was.", "In our tests the cohesive energies of 22 transition metals missed by 0.4 eV per atom on average, and a compound carries its elements' errors in proportion.", "The states at the Fermi level are averaged over about 0.1 eV.", "Our list of phases has no other structure of this formula, so none was compared."], "structure": {"cell": {"a": 4.144, "b": 11.217, "c": 7.218}, "sites": [["La", "4c", 0, 0.4461, 0.25], ["Ru", "8f", 0, 0.1621, 0.0592], ["Al", "4c", 0, 0.7246, 0.25], ["C", "4a", 0, 0, 0]], "relaxed_in": "r²SCAN", "before_relaxation": {"source": "a calculated one from the Alexandria database", "space_group": "Cmcm", "cell": {"a": 4.136, "b": 11.266, "c": 7.289}, "sites": [["La", "4c", 0, 0.4472, 0.25], ["Ru", "8f", 0, 0.163, 0.0581], ["Al", "4c", 0, 0.7248, 0.25], ["C", "4a", 0, 0, 0]]}}, "values": {"formation_energy_eV_per_atom": -0.432, "energy_above_hull_meV_per_atom": 39, "cohesive_energy_eV_per_atom": 5.98, "band_gap_eV": 0.0, "states_at_fermi_level_per_eV_per_atom": 0.8, "unenhanced_sommerfeld_coefficient_mJ_per_K2_per_mol_of_atoms": 1.87, "density_g_per_cm3": 7.52, "volume_Å3_per_atom": 16.78, "magnetic_order": "none", "dimensions_of_bonding": 3, "is_polar": false, "nearest_neighbours_Å": {"Ru–C": 1.87, "Ru–Al": 2.57, "La–C": 2.81}, "neighbours": {"La": "4 C at 2.81 Å, 3 Al (1 at 3.12 and 2 at 3.24 Å), 10 Ru (4 at 3.28 and 6 at 3.47 Å) and 2 La at 3.81 Å", "Ru": "1 C at 1.87 Å, 3 Al (1 at 2.57 and 2 at 2.58 Å), 3 Ru (1 at 2.75 and 2 at 2.99 Å) and 5 La (2 at 3.28 and 3 at 3.47 Å)", "Al": "6 Ru (2 at 2.57 and 4 at 2.58 Å) and 3 La (1 at 3.12 and 2 at 3.24 Å)", "C": "2 Ru at 1.87 Å (180° apart) and 4 La at 2.81 Å [CRu₂La₄ octahedron, uneven bonds, angles 85 to 95°]"}, "lowest_mixture_of_other_formulas": [{"formula": "La7Ru4C9", "space_group": "C2/m", "share_of_atoms": 0.444, "formation_energy_eV_per_atom": -0.371, "structure_is_by_analogy": true}, {"formula": "RuAl", "space_group": "Pm-3m", "share_of_atoms": 0.4, "formation_energy_eV_per_atom": -0.712, "structure_is_from": "the Materials Project"}, {"formula": "LaRu", "space_group": "P6_3/mmc", "share_of_atoms": 0.089, "formation_energy_eV_per_atom": -0.244, "structure_is_from": "OQMD"}, {"formula": "Ru", "share_of_atoms": 0.067}], "energy_above_that_mixture_meV_per_atom": 39}, "notes_on_the_results": {"notes": ["Through its 4 C, La shares edges with 4 La, and corners with 4 La (La–C–La 180°). That count leaves out Ru and Al.", "The formation energy is relative to double hcp La, hcp Ru, fcc Al and graphite.", "No lower state came from starting with parallel or opposed spins."]}, "run_times": {"relaxation_and_ground_state": ["The learned potential PET-MAD, first guess at the structure, which DFT may not use (10 atoms): 14 s on 4 vCPUs (AMD EPYC).", "r²SCAN single point, 11 runs (10 atoms): from 14 s (240 k-points, light settings) to 36 s (240 k-points, spin-polarised, light settings) on 4 vCPUs (AMD EPYC), summing to 4.9 min.", "r²SCAN single point, 6 runs (spin-polarised, light settings): from 9 s to 14 s (both of those: 10 atoms, 240 k-points) on 16 vCPUs (AMD EPYC), summing to 68 s.", "r²SCAN relaxation (10 atoms, 240 k-points, 6 steps): 13 s on 16 vCPUs (AMD EPYC).", "r²SCAN single point with band energies (10 atoms, 300 k-points, bands at 244 k-points): 15 s on 16 vCPUs (AMD EPYC).", "Together these used 46 vCPU-minutes."]}}